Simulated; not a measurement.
{"title": "Condensation, on amorphous SiO₂ with 4.1 OH per nm²: first MgCp₂ binds at O–H and loses Cp as CpH; then H₂O replaces the grafted group's Cp with OH, releasing CpH; and in this step the grafted group loses OH as H₂O to another O–H", "sort": "condensation", "process": "Steps of this sort occur in a film's cross-linking during atomic layer deposition. These molecules and this surface are one of many combinations that were calculated for comparison, and need not be a working process.", "equation": "O–H* + O–Mg(OH)* → (O)₂Mg* + H₂O", "notation": "A star marks what is bound to the surface. The atoms before a grafted atom count the surface's hydrogens that its ligands have taken, and it may be bonded to more. Cp is cyclopentadienyl.", "surface": "amorphous SiO₂ with 4.1 OH per nm², carrying the product of O–H* + MgCp₂ → O–Mg(C₅H₅)* + CpH, and then of O–Mg(C₅H₅)* + H₂O → O–Mg(OH)* + CpH. Its Mg atom is bonded to one O and two OH of the face's own", "molecules": ["MgCp₂, bis(cyclopentadienyl)magnesium", "H₂O, water"], "series": [{"series": "on several surfaces: first MgCp₂ binds at X–H and loses Cp as CpH; then H₂O replaces the grafted group's Cp with OH, releasing CpH; and in this step the grafted group loses OH as H₂O to another X–H", "what_changes": "the surface", "here": "amorphous SiO₂ with 4.1 OH per nm²"}], "method": {"slab": "The slab was cut from a glass that the learned potential PET-MAD-S 1.6 quenched from the melt, and that r²SCAN+rVV10 relaxed to zero stress. Its lower part is held, and the cut bonds there are capped with H or OH. That potential chose which silanols to condense, and annealed the top, and r²SCAN+rVV10 then chose among several forms. This is one patch of 1.5 nm² of one glass, whose sites differ from each other and from other patches'. It has strained small rings, and hollows about 5 Å deep. The first exchange was kept to silanols with another Si's within 3.2 Å, so that a second is in reach. For this record DFT relaxed all but the 34 held atoms of the slab's 103 (MgSi₂₉H₁₂O₆₁), in a periodic cell of 12.05 by 12.04 Å at 91° (1.45 nm²) that is 25 Å high. Any DFT that went into making the slab beforehand, as for its lattice constants, was done in our DFT code, another plane-wave PAW code.", "dft": "Plane-wave PAW DFT in VASP 6.6.1, with a cutoff of 500 eV, the Γ point alone, Gaussian smearing of 0.01 eV and a dipole correction. Each gas is one molecule in a box, at the same cutoff. The PAW datasets are VASP's H_GW, Mg, O_GW_new and Si, whose projectors are applied in real space on slabs. Structures were converged on r²SCAN+rVV10's own forces, to 0.03 eV/Å unless a doubt says otherwise, by our optimiser, in which a learned potential only chooses the next point. Each energy is then a single point from a fresh start, with its total moment held at a whole number. Where a closed shell on a slab had orbitals that polarise easily, or a narrow gap, a start with opposed moments was tried too, and a triplet if that won, if the gap was narrow or, in r²SCAN+rVV10, if one atom had filled and empty levels close together. A molecule with a small gap was tried at other total moments. Other methods began from r²SCAN+rVV10's moments, and on a slab kept an open shell's total. The lowest state is given, and that search can miss a lower one. The values in HSE06-D3(BJ), rev-vdW-DF2 and RPBE are such single points on r²SCAN+rVV10's structures, and not those methods' own minima or saddles. RPBE has no dispersion term, so can put a state that dispersion binds, as it does a large adsorbed molecule, far too high. Short launches in RPBE start each run, seed its spins, and print the charges of r²SCAN+rVV10's orbitals, which they then hold still. Their energies and forces, of which VASP can warn, aren't used.", "search": "Paths were searched with the potential PET-MAD (PET-MAD-S 1.6, learned from r²SCAN without spin), with D3(BJ) added. From 6 choices of reacting atoms it relaxed 207 poses with the bonds half made, tried to climb from 32 of them to saddles, and drove the bonds from 20 other starts, and found 32 paths, repeats included. The choices were of these sorts: at an OH bonded to one Mg and one Si, with that group's own hydrogen; at an OH bonded to one Si, with that group's own hydrogen; at an OH bonded to one Mg and one Si, with the proton of a neighbour, an OH bonded to one Si; at an OH bonded to one Mg and one Si, with the proton of a neighbour, an OH bonded to one Mg and one Si. A second learned potential made 152 further searches for saddles. 3 of the lowest paths were then tried in DFT. The record gives one that runs downhill from the gas if there is one, and otherwise the lowest, preferring those without side reactions. Each saddle has a negative curvature in DFT, and was followed down on both sides. A lower path, or another reaction altogether, may exist.", "zero_point_terms": "They are harmonic, from the vibrations of 9 atoms at and around the reacting bonds, with all the others held. Each is for r²SCAN+rVV10's own states, and needn't suit a method whose value is between others. DFT's are from central differences of 0.03 Å, which soften the turning of an X–H, so that a free H₂'s or HF's reads up to about 200i cm⁻¹. "}, "known_errors": ["This sort of step hasn't been checked against measurements. Where 17 of our saddles' energies from the gas were set against experiments, mostly for small molecules on silicon and metals, r²SCAN+rVV10 was off by 0.38 eV on average (70% of their mean size), and too low in 16. On the same structures the error was 0.30 eV (55%) in rev-vdW-DF2, 0.28 eV (51%) in RPBE. These checks, and any counts of repeated searches, are from calculations in our DFT code, another code. On our DFT code's structures for 81 cases, VASP's barriers and energies differed from that code's by a mean 0.016 eV in r²SCAN+rVV10 (1.4% of their mean size), by 0.009 eV or less in HSE06-D3(BJ) and RPBE (under 1%), and by 0.031 eV in rev-vdW-DF2 (3%). In the 38 quickest of 64 cases that were repeated whole, r²SCAN+rVV10's values differed by a median 0.013 eV (1%). But three of those searches ended with another path or site, and had values up to fourfold, or 1.5 eV, apart.", "In 97 random steps of this kind, searched with one potential, a second search with twice the tries found a path more than 0.1 eV lower, or one with no barrier, in 16, where barriers averaged 0.9 eV. Three slower ones hadn't ended, and neither search can find a mechanism that wasn't among its routes.", "In our DFT code, a finer k-mesh moved barriers and reaction energies by under 0.01 eV on average (under 1%), and by 0.17 eV at most.", "Energies are electronic ones, extrapolated to no smearing, with no zero-point, thermal or entropy terms and no spin–orbit coupling. They hold for this slab and coverage, and the slab's size wasn't varied for this case."], "doubts": ["Some of these results are doubtful; see the notes after them."], "reacting_bonds": {"site_and_mechanism": "at an OH bonded to one Mg and one Si, with that group's own hydrogen", "bonds_to_form": ["H99–O101"], "bonds_to_break": ["O98–H99"], "bonds_free_to_break_or_stay": ["Mg100–O101"]}, "outcome": "One saddle was found on the path. The path's largest rise is from the path's end to the products apart.", "values": [{"quantity": "barrier", "definition": "The energy of the saddle less that of the surface before the step.", "eV": {"r²SCAN+rVV10": 0.08, "HSE06-D3(BJ)": 0.09, "rev-vdW-DF2": 0.08, "RPBE": 0.13}, "agreement": "The slab's 3 methods with dispersion span 0.01 eV.", "zero_point_term_to_add_eV": {"r²SCAN+rVV10": -0.08}}, {"quantity": "reverse barrier", "definition": "The energy of the saddle less that of the path's end.", "eV": {"r²SCAN+rVV10": 0.21, "HSE06-D3(BJ)": 0.21, "rev-vdW-DF2": 0.18, "RPBE": 0.22}, "agreement": "The slab's 3 methods with dispersion span 0.03 eV, or 14% of r²SCAN+rVV10's value.", "zero_point_term_to_add_eV": {"r²SCAN+rVV10": -0.11}}, {"quantity": "largest rise", "definition": "Each method's own largest rise from one state to a later one, between the reactants and the products, among the states that it calculated. In r²SCAN+rVV10 it's from the path's end to the products apart.", "eV": {"r²SCAN+rVV10": 1.12, "HSE06-D3(BJ)": 1.05, "rev-vdW-DF2": 1.0, "RPBE": 0.68}, "agreement": "The slab's 3 methods with dispersion span 0.12 eV, or 11% of r²SCAN+rVV10's value.", "zero_point_term_to_add_eV": {"r²SCAN+rVV10": -0.1}}, {"quantity": "reaction energy", "definition": "The energy of the products apart less that of the surface before the step. It's negative where the step releases energy. The surface after was relaxed from this path's end, and may not be in its lowest form.", "eV": {"r²SCAN+rVV10": 0.99, "HSE06-D3(BJ)": 0.92, "rev-vdW-DF2": 0.9, "RPBE": 0.59}, "agreement": "The slab's 3 methods with dispersion agree on the sign, and span 0.09 eV, or 9% of r²SCAN+rVV10's value. RPBE, without dispersion, has the same sign as r²SCAN+rVV10.", "zero_point_term_to_add_eV": {"r²SCAN+rVV10": -0.07}}, {"quantity": "reaction energy before anything leaves", "definition": "The energy of the path's end less that of the surface before the step.", "eV": {"r²SCAN+rVV10": -0.12, "HSE06-D3(BJ)": -0.12, "rev-vdW-DF2": -0.1, "RPBE": -0.09}, "agreement": "The slab's 3 methods with dispersion agree on the sign, and span 0.02 eV, or 17% of r²SCAN+rVV10's value. RPBE, without dispersion, has the same sign as r²SCAN+rVV10.", "zero_point_term_to_add_eV": {"r²SCAN+rVV10": 0.03}}, {"quantity": "desorption energy of what leaves", "definition": "The energy of the products apart less that of the path's end. It includes the surface's relaxation afterwards, and no barrier to it was searched for.", "eV": {"r²SCAN+rVV10": 1.12, "HSE06-D3(BJ)": 1.05, "rev-vdW-DF2": 1.0, "RPBE": 0.68}, "agreement": "The slab's 3 methods with dispersion agree on the sign, and span 0.12 eV, or 11% of r²SCAN+rVV10's value. RPBE, without dispersion, has the same sign as r²SCAN+rVV10.", "zero_point_term_to_add_eV": {"r²SCAN+rVV10": -0.1}}], "rate_constants": {"about": "log₁₀ of rates in s⁻¹ over one saddle at one site, by harmonic transition-state theory. Each takes its method's energies, and r²SCAN+rVV10's quantum vibrations of the atoms that the zero-point terms cover, with those under 50 cm⁻¹ raised to that. The spread is that of the methods with dispersion. It isn't the whole error, since tunnelling, other paths, anharmonic motion and the other atoms' entropy are left out. None is given where a barrier is too low for the theory, or from a molecule that the method binds by under 3kT. They haven't been checked against measurements, and aren't rates of growth or etching.", "tables": [{"of": "Backwards from the path's end over the saddle. The molecule can desorb instead, so this doesn't rank gases by how readily they react.", "rates": [{"celsius": 100, "log10_per_second": {"r²SCAN+rVV10": 11.0, "HSE06-D3(BJ)": 10.9, "rev-vdW-DF2": 11.4, "RPBE": 10.9}, "spread_in_decades": 0.5}, {"celsius": 200, "log10_per_second": {"r²SCAN+rVV10": 11.3, "HSE06-D3(BJ)": 11.2, "rev-vdW-DF2": 11.6, "RPBE": 11.2}, "spread_in_decades": 0.4}, {"celsius": 300, "log10_per_second": {"r²SCAN+rVV10": 11.5, "HSE06-D3(BJ)": 11.4, "rev-vdW-DF2": 11.7, "RPBE": 11.4}, "spread_in_decades": 0.3}, {"celsius": 400, "log10_per_second": {"r²SCAN+rVV10": 11.6, "HSE06-D3(BJ)": 11.6, "rev-vdW-DF2": 11.8, "RPBE": 11.5}, "spread_in_decades": 0.2}]}]}, "notes": ["A separate search over sites and conformers found no product of this equation alone that lies more than 0.05 eV below this path's.", "HSE06-D3(BJ)'s exact exchange is on VASP's coarser grid (PRECFOCK = Fast). "], "states": {"about": "All of these are r²SCAN+rVV10's, unless a key names another method. An atom's number is its place in the cell, and a bonded neighbour is any atom within about 1.3 times the sum of the covalent radii, which at a saddle can be a mere contact. Energies count from the surface before the step, with any arriving gas far away. An imaginary wavenumber is from DFT's curvature along a direction that the optimiser's model gave, so its size is roughly a lower limit. Stiff vibrations are the harmonic ones above 1300 cm⁻¹, of the atoms around the reacting bonds alone. A slab's gap and edges are those of the whole thin slab at its k-points, surface states and underside included, so they aren't the material's own. Where a molecule has no bound empty level, its LUMO is a state of its box. The dipole is the whole cell's, and is positive where its positive end is on top. Bader's charges are from VASP's smooth valence density, in basins that critic2 found, and in tests lay up to 0.23 e from those of our DFT code (about 6% of Si's, and 10% of H's). ", "in_order": [{"state": "the surface before the step", "is": "a minimum", "energy_eV": 0.0, "lengths_Å": {"H99–O101": 2.06, "O98–H99": 0.97, "Mg100–O101": 1.88}, "stiff_vibrations_per_cm": [3393, 3597, 3882], "bonded_neighbours_Å": {"O98": "H99 0.97, Si79 1.65, Mg100 2.12", "H99": "O98 0.97", "Mg100": "O101 1.88, O97 1.92, O96 2.03, O98 2.12", "O101": "H103 0.96, Mg100 1.88"}, "bader_charges_e": {"O98": -1.53, "H99": 0.71, "Mg100": 1.7, "O101": -1.42}, "gap_eV": {"r²SCAN+rVV10": 5.49, "HSE06-D3(BJ)": 6.56}, "band_edges_from_the_vacuum_eV": {"r²SCAN+rVV10": {"highest_filled": -7.21, "lowest_empty": -1.71}, "HSE06-D3(BJ)": {"highest_filled": -8.11, "lowest_empty": -1.56}}, "dipole_e_Å": -0.24}, {"state": "the path's start", "is": "a minimum", "energy_eV": 0.0, "lengths_Å": {"H99–O101": 2.07, "O98–H99": 0.97, "Mg100–O101": 1.88}}, {"state": "the saddle", "is": "a saddle", "energy_eV": 0.08, "lengths_Å": {"H99–O101": 1.32, "O98–H99": 1.13, "Mg100–O101": 1.96}, "angles_deg": {"O98–H99–O101": 142, "Mg100–O101–H99": 74}, "imaginary_wavenumber_per_cm": 550, "stiff_vibrations_per_cm": [1843, 3621, 3867], "bonded_neighbours_Å": {"O98": "H99 1.13, Si79 1.61, Mg100 2.06", "H99": "O98 1.13, Mg100 2.05", "Mg100": "O97 1.89, O101 1.96, O96 2.00, O98 2.06, H99 2.05", "O101": "H103 0.96, Mg100 1.96"}, "bader_charges_e": {"O98": -1.55, "H99": 0.67, "Mg100": 1.7, "O101": -1.37}, "gap_eV": {"r²SCAN+rVV10": 5.89, "HSE06-D3(BJ)": 6.92}, "dipole_e_Å": -0.08}, {"state": "the path's end", "is": "a minimum", "energy_eV": -0.12, "lengths_Å": {"H99–O101": 0.99, "O98–H99": 1.82, "Mg100–O101": 2.07}, "stiff_vibrations_per_cm": [1544, 3362, 3707, 3846], "bonded_neighbours_Å": {"O98": "Si79 1.59, Mg100 1.94", "H99": "O101 0.99", "Mg100": "O97 1.90, O98 1.94, O96 1.98, O101 2.07", "O101": "H103 0.96, H99 0.99, Mg100 2.07"}, "bader_charges_e": {"O98": -1.6, "H99": 0.7, "Mg100": 1.7, "O101": -1.36}, "gap_eV": {"r²SCAN+rVV10": 5.82, "HSE06-D3(BJ)": 6.72}, "dipole_e_Å": 0.23}, {"state": "the surface after the step", "is": "a minimum", "stiff_vibrations_per_cm": [3727], "bonded_neighbours_Å": {"O98": "Si79 1.58, Mg100 1.87", "Mg100": "O98 1.87, O97 1.89, O96 1.99"}, "bader_charges_e": {"O98": -1.6, "Mg100": 1.71}, "gap_eV": {"r²SCAN+rVV10": 5.73, "HSE06-D3(BJ)": 6.72}, "band_edges_from_the_vacuum_eV": {"r²SCAN+rVV10": {"highest_filled": -7.6, "lowest_empty": -1.87}, "HSE06-D3(BJ)": {"highest_filled": -8.5, "lowest_empty": -1.78}}, "dipole_e_Å": -0.26}, {"state": "the leaving gas", "is": "a molecule of H₂O", "lengths_Å": {"H99–O101": 0.96}, "stiff_vibrations_per_cm": [1634, 3778, 3881], "bonded_neighbours_Å": {"H99": "O101 0.96", "O101": "H99 0.96, H103 0.96"}, "bader_charges_e": {"H99": 0.6, "O101": -1.23}, "homo_lumo_gap_eV": {"r²SCAN+rVV10": 7.19, "HSE06-D3(BJ)": 7.96}}]}, "structures": {"about": "Positions in Å of the reacting groups and the atoms that hold them, with the vacuum along +z. The slab is periodic in its plane, so two bonded atoms may be printed a cell apart. The minima and saddles are r²SCAN+rVV10's.", "the path's start": "Si79 11.19 6.60 14.83; O96 8.18 5.33 15.72; O97 7.93 2.86 15.99; O98 11.01 5.28 15.80; H99 11.73 4.74 16.19; Mg100 9.49 3.92 16.37; O101 10.99 3.05 17.12; H103 11.15 2.75 18.01", "the saddle": "Si79 11.19 6.56 14.85; O96 8.13 5.36 15.71; O97 8.01 2.80 16.02; O98 11.01 5.26 15.78; H99 11.47 4.40 16.35; Mg100 9.47 3.97 16.26; O101 11.17 3.26 16.94; H103 11.53 3.11 17.81", "the path's end": "Si79 11.19 6.51 14.86; O96 8.11 5.40 15.72; O97 8.14 2.77 15.98; O98 11.05 5.20 15.75; H99 11.59 3.98 16.98; Mg100 9.53 4.06 16.11; O101 11.02 3.22 17.26; H103 11.18 3.00 18.19"}, "notes_on_the_results": {"doubts": ["The prepared surface is metastable. In r²SCAN+rVV10 the step before also gave a product 0.37 eV lower, in which a further proton or ligand had moved."]}, "run_times": ["search for the lowest product with the learned potential PET-MAD and D3(BJ), 3 runs (103 to 122 atoms): 346 to 863 s each on 16 vCPUs (AMD EPYC, Intel Xeon).", "first guesses at the step's saddles with the learned potential PET-MAD and D3(BJ), 3 runs (103 to 122 atoms): 461 to 730 s each on 16 vCPUs (AMD EPYC).", "relaxations with a learned potential, and not DFT, 3 runs (100 to 111 atoms): 20 to 86 s each on one shared H100.", "checks of the proposed structures with the learned potential PET-MAD and D3(BJ), 4 runs (103 to 122 atoms): 46 to 137 s each on 8 vCPUs (AMD EPYC, Intel Xeon).", "r²SCAN+rVV10 relaxation in VASP, with the learned potential PET-MAD choosing the steps, 12 runs (100 to 111 atoms): 235 to 1,474 s each on 32 vCPUs (AMD EPYC, Intel Xeon).", "r²SCAN+rVV10 single point in VASP, after a rough start in RPBE, 15 runs (100 to 111 atoms): 200 to 499 s each on 32 vCPUs (AMD EPYC, Intel Xeon).", "r²SCAN+rVV10 relaxation of a molecule in VASP, with the learned potential PET-MAD choosing the steps, 4 runs (3 to 21 atoms): 92 to 1,974 s each on 8 vCPUs (AMD EPYC, Intel Xeon).", "r²SCAN+rVV10 single point of a molecule in VASP, after a rough start in RPBE, 3 runs (3 to 21 atoms): 86 to 213 s each on 8 vCPUs (AMD EPYC, Intel Xeon).", "search for the step's paths with the learned potential PET-MAD and D3(BJ) (103 atoms): 3,266 s on 16 vCPUs (AMD EPYC).", "searches for saddles and their ends with a learned potential, and not DFT, 3 runs (103 atoms): 8 to 144 s each on one shared H100.", "turning groups about their bonds, with no energies: 3 s on 4 vCPUs (AMD EPYC).", "r²SCAN+rVV10 search for saddles and their ends in VASP, with the learned potential PET-MAD choosing the steps (103 atoms): 6,209 s on 32 vCPUs (AMD EPYC).", "rev-vdW-DF2 single point of a molecule in VASP, after a rough start in RPBE (3 atoms): 35 s on 8 vCPUs (Intel Xeon).", "RPBE single point of a molecule in VASP, after a rough start in RPBE (3 atoms): 17 s on 8 vCPUs (Intel Xeon).", "HSE06-D3(BJ) single point of a molecule in VASP, after a rough start in RPBE (3 atoms): 25 s on 8 vCPUs (Intel Xeon).", "rev-vdW-DF2 single point in VASP, after a rough start in RPBE, 4 runs (100 to 103 atoms): 147 to 205 s each on 16 vCPUs (AMD EPYC).", "RPBE single point in VASP, after a rough start in RPBE, 4 runs (100 to 103 atoms): 142 to 192 s each on 16 vCPUs (AMD EPYC, Intel Xeon).", "HSE06-D3(BJ) single point in VASP, after a rough start in RPBE, 4 runs (100 to 103 atoms): 252 to 459 s each on 32 vCPUs (AMD EPYC, Intel Xeon).", "r²SCAN+rVV10 force constants by finite differences in VASP, 4 runs (100 to 103 atoms): 2,714 to 3,622 s each on 32 vCPUs (AMD EPYC, Intel Xeon).", "r²SCAN+rVV10 force constants by finite differences in VASP (3 atoms): 467 s on 8 vCPUs (AMD EPYC)."]}